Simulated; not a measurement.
{"formula": "BiSc2NbO8", "space_group": "Cmmm", "property": "electric field gradients and quadrupole couplings", "method": {"name": "r²SCAN", "program": "dft", "known_error": "In our tests on 74 crystals, 83 quadrupole couplings of various elements lay typically 10% from the measured ones, and within 25% four times in five, though small ones can be far off."}, "notes": ["The gradients are for atoms at rest. Vzz is the tensor's principal value of largest size. A coupling is the size of eQVzz/h, for the isotope's tabulated quadrupole moment Q (Stone, IAEA, INDC(NDS)-0833, 2021, and for Bi arXiv:2503.19488). A site's number counts its element's sites in the structure's order. The gradients are calculated with harder PAW data than usual, which can change the gradients at elements other than Bi by about a tenth.", "Spin–orbit coupling is left out, which can move the gradients at and beside Bi. In our tests it moved some heavy elements' by next to nothing, and Bi's in Bi₂Se₃ by over half."], "values": {"sites": {"Bi": {"Vzz_1e21_V_per_m2": -33.9, "asymmetry": 0.59, "Vzz_axis": "along a (towards a neighbouring O)", "isotope": "209Bi", "quadrupole_coupling_size_MHz": 346, "highest_NQR_line_MHz": 56.0}, "Sc": {"Vzz_1e21_V_per_m2": -2.35, "asymmetry": 0.14, "isotope": "45Sc", "quadrupole_coupling_size_MHz": 12.5, "highest_NQR_line_MHz": 2.67}, "Nb": {"Vzz_1e21_V_per_m2": 11.5, "asymmetry": 0.66, "isotope": "93Nb", "quadrupole_coupling_size_MHz": 89.0, "highest_NQR_line_MHz": 14.3}, "O1": {"Vzz_1e21_V_per_m2": 13.3, "asymmetry": 0.14, "isotope": "17O", "quadrupole_coupling_size_MHz": 8.22, "highest_NQR_line_MHz": 2.46}, "O2": {"Vzz_1e21_V_per_m2": 0.92, "asymmetry": 0.8, "isotope": "17O", "quadrupole_coupling_size_MHz": 0.567, "highest_NQR_line_MHz": 0.155}, "O3": {"Vzz_1e21_V_per_m2": 7.97, "asymmetry": 0.6, "isotope": "17O", "quadrupole_coupling_size_MHz": 4.93, "highest_NQR_line_MHz": 1.39}}}, "structure": {"cell": {"a": 6.667, "b": 6.891, "c": 6.461}, "sites": [["Bi", "2a", 0, 0, 0], ["Sc", "4l", 0, 0.5, 0.258], ["Nb", "2d", 0, 0, 0.5], ["O", "4g", 0.3053, 0, 0], ["O", "4h", 0.2949, 0, 0.5], ["O", "8n", 0, 0.1912, 0.2631]], "relaxed_in": "r²SCAN", "starting_structure": "a calculated one from the Alexandria database"}, "ground_state": {"method": "r²SCAN", "program": "dft", "energy_above_hull_meV_per_atom": 66, "magnetic_order": "none"}, "notes_on_the_results": {"notes": ["By Löwdin's projections, Bi's p orbital along the axis of Vzz holds 0.55 electrons, and the two across it 0.54 each on average. These counts move charge from anions to cations, so they compare only between sites with like neighbours, and to about 0.03 electron. In our tests an imbalance of under 0.2 electron followed the gradient poorly.", "The remaining notes are on the crystal's structure and ground state.", "At its size, the gap in r²SCAN is typically 20 to 40% too narrow, by our tests, and can be under half the real one."]}, "run_times": {"this_property": ["r²SCAN single point with electric field gradients (12 atoms, 256 k-points, 800 eV cutoff): 35 s on 4 vCPUs (AMD EPYC).", "r²SCAN single point (12 atoms, 256 k-points): 21 s on 4 vCPUs (AMD EPYC).", "Together these used 3.7 vCPU-minutes."]}}